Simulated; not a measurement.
{"formula": "Sc3AgS", "space_group": "Pnma", "property": "Bader charges", "method": {"name": "r²SCAN, with Bader's analysis of the density", "program": "our DFT code", "known_error": "In our tests on over 100 crystals, our DFT code's and VASP's mean charges of an element differed by 0.01 e in the median, and by about 0.3 e at most, in perchlorates, where our DFT code's match a calculation with all the electrons."}, "notes": ["Sites are numbered by element in the order of the structure's list, and are given only where an element's atoms differ by 0.05 e or more.", "A Bader charge is not an oxidation state: in a salt it's usually smaller, and in an alloy it also counts how the atoms share the space.", "Our own script averages the atoms' charges, and gives any maximum of the density on a bond between two like atoms of a non-metal or metalloid to those atoms.", "Electrons between the atoms, as in an electride, count as an atom's unless the density has a maximum there."], "structure": {"cell": {"a": 8.381, "b": 3.574, "c": 13.711}, "sites": [["Sc", "4c", 0.0221, 0.25, 0.1093], ["Sc", "4c", 0.1623, 0.25, 0.5346], ["Sc", "4c", 0.3069, 0.25, 0.784], ["Ag", "4c", 0.4199, 0.25, 0.1841], ["S", "4c", 0.1723, 0.25, 0.9486]], "relaxed_in": "r²SCAN", "starting_structure": "a calculated one from the Alexandria database"}, "values": {"mean_charges_e": {"Sc": 1.34, "Ag": -2.25, "S": -1.76}, "charges_of_unlike_sites_e": {"Sc1": 1.36, "Sc2": 1.19, "Sc3": 1.46}, "mean_basin_volumes_Å3": {"Sc": 14.1, "Ag": 35.7, "S": 24.7}}, "ground_state": {"method": "r²SCAN", "program": "our DFT code", "energy_above_hull_meV_per_atom": 27, "magnetic_order": "none"}, "run_times": {"this_property": ["Our DFT code, r²SCAN single point with Bader charges (20 atoms, 210 k-points): 23 s on 16 vCPUs (AMD EPYC)."]}}